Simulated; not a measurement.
{"formula": "La5Tl3", "space_group": "I4/mcm", "property": "a calculation that gave no result", "of": {"calculation": "the spins' linear response", "settings": {"transition": "Curie", "functional": "r2SCAN"}}, "method": {"name": "the spins' linear response, for the crystal as relaxed in r²SCAN", "program": "dft"}, "notes": ["The remaining notes are on the crystal's structure and ground state.", "r²SCAN can give a metal moments that are too large, or that the real one lacks, and can choose the wrong order."], "caution": "The crystal's structure or ground state is in some doubt; see the notes after the results.", "structure": {"cell": {"a": 12.862, "c": 6.438}, "sites": [["La", "4b", 0, 0.5, 0.25], ["La", "16k", 0.0879, 0.2179, 0], ["Tl", "4a", 0, 0, 0.25], ["Tl", "8h", 0.1596, 0.6596, 0]], "relaxed_in": "r²SCAN", "starting_structure": "a calculated one from the Materials Project"}, "ground_state": {"method": "r²SCAN", "program": "dft", "energy_above_hull_meV_per_atom": 0, "magnetic_order": "ferromagnetic"}, "notes_on_the_results": {"notes": ["The calculation in r²SCAN gave no ordering temperature. The response couldn't be completed, as happens where a moment dies on the finer mesh or the state is unstable, so there are no values.", "The remaining notes are on the crystal's structure and ground state.", "Spin–orbit coupling takes the ground state's density of states at the Fermi level from 0.72 to 0.94 per eV per atom. So large a change may come from a sharp peak, and is then unreliable.", "Spin–orbit coupling takes the ground state's largest spin moment from 0.24 to 0.12 μB."]}, "run_times": {"this_calculation": ["r²SCAN single point (16 atoms, 45 k-points, spin-polarised, light settings): 63 s on 4 vCPUs (AMD EPYC).", "r²SCAN single point with exchange couplings, stopped by an error (16 atoms, 192 k-points, spin-polarised): 7.0 min on 16 vCPUs (AMD EPYC).", "Together these used 1.9 vCPU-hours."]}}